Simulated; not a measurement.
{"formula": "RbTlCu2I4", "space_group": "I222", "property": "band gap", "method": {"name": "HSE06, without phonons or spin–orbit coupling, but for the values that name the coupling", "program": "dft", "known_error": "In our tests on ten halides of Tl or Pb, HSE06 without spin–orbit coupling missed the measured gap by 0.3 eV on average, either way."}, "notes": ["HSE06's band edges were sought on its k-mesh, at points where the ground state's bands lie at or near their edges, and where its own levels pointed to a narrower gap. So a place that symmetry doesn't fix is usually taken from those bands, and is only rough.", "The change that spin–orbit coupling makes to the gap is from HSE06 made self-consistent with it.", "In our tests on five halides of Tl or Pb, HSE06's gap with the coupling was 0.4 to 1.0 eV narrower than the measured one.", "Coordinates of k are in the reciprocal axes of the conventional cell.", "The remaining notes are on the crystal's structure and ground state.", "r²SCAN binds monovalent Cu in halides too weakly against divalent Cu and the metal, by 0.3 to 0.5 eV for each Cu atom in our tests against measurement. So it makes the real CuCl, CuBr and CuI unstable, and halides with less Cu too stable."], "values": {"band_gap_eV": 3.68, "gap_type": "indirect", "valence_top_at": "near k = (0, 0.8, 0)", "conduction_bottom_at": "near k = (0, 0.33, 0.19)", "least_direct_gap_eV": 3.75, "least_direct_gap_at": "near k = (0, 0.42, 0)", "band_gap_with_spin_orbit_eV": 2.92, "least_direct_gap_with_spin_orbit_eV": 3.01}, "structure": {"cell": {"a": 8.316, "b": 8.515, "c": 8.254}, "sites": [["Rb", "2a", 0, 0, 0], ["Tl", "2c", 0, 0, 0.5], ["Cu", "4j", 0, 0.5, 0.1534], ["I", "8k", 0.2029, 0.3052, 0.7797]], "relaxed_in": "r²SCAN+rVV10", "starting_structure": "a calculated one from the Alexandria database"}, "ground_state": {"method": "r²SCAN+rVV10", "program": "dft", "energy_above_hull_meV_per_atom": 86, "band_gap_eV": 2.66, "band_gap_with_spin_orbit_eV": 2.12, "magnetic_order": "none"}, "run_times": {"this_property": ["HSE06 single point with band energies, 2 runs (8 atoms, bands at 5 k-points): 15 s (16 k-points) and 48 s (32 k-points) on 16 vCPUs (Intel Xeon).", "HSE06+SOC single point with band energies (8 atoms, 16 k-points, bands at 5 k-points): 1.7 min on 16 vCPUs (AMD EPYC).", "Together these used 44 vCPU-minutes."]}}